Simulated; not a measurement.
{"formula": "Ba3Cu2Sc2O5S2", "space_group": "I4/mmm", "property": "effective masses", "method": {"name": "r²SCAN without spin–orbit coupling or phonons, as the bare bands' conductivity masses, averaged over each edge's carriers at 300 K", "program": "The DFT code and BoltzTraP2 26.3.1", "known_error": "In our tests against HSE06 with spin–orbit coupling, r²SCAN's mean masses were 8% off for the electrons of 12 semiconductors and 13% off for the holes of nine, which were mostly too light."}, "notes": ["A carrier's mass is the harmonic mean over directions.", "The distance to the next band is the least at one k-point, among the states within 0.1 eV of the edge.", "Values are capped at 50 mₑ. A heavier mass is only rough, and the interpolation's noise can make it far too light.", "Coordinates of k are in the reciprocal axes of the conventional cell.", "The remaining notes are on the crystal's structure and ground state.", "r²SCAN puts Cu's and Ag's filled d levels too high, so such a compound's gap is typically 0.8 to 1.5 eV too narrow, and can close."], "structure": {"cell": {"a": 4.136, "c": 27.257}, "sites": [["Ba", "2a", 0, 0, 0], ["Ba", "4e", 0, 0, 0.1462], ["Cu", "4d", 0, 0.5, 0.25], ["Sc", "4e", 0, 0, 0.4272], ["O", "2b", 0, 0, 0.5], ["O", "8g", 0, 0.5, 0.0832], ["S", "4e", 0, 0, 0.2969]], "relaxed_in": "r²SCAN", "starting_structure": "a calculated one from the Open Quantum Materials Database"}, "values": {"electron_mass_mₑ": 0.49, "electron_masses_by_direction_mₑ": {"in the ab plane": 0.37, "along c": 1.5}, "electron_density_of_states_mass_mₑ": 0.55, "effective_density_of_conduction_states_at_300_K_per_cm3": 1e+19, "conduction_bottom_at": "zone-boundary point k = (0, 0, 1)", "distance_to_the_next_conduction_band_eV": 0.31, "hole_mass_mₑ": 1.4, "hole_masses_by_direction_mₑ": {"in the ab plane": 0.9, "along c": "over 50"}, "hole_density_of_states_mass_mₑ": 3.6, "effective_density_of_valence_states_at_300_K_per_cm3": 1.7e+20, "valence_top_at": "Γ", "distance_to_the_next_valence_band_eV": 0.0}, "ground_state": {"method": "r²SCAN", "program": "dft", "energy_above_hull_meV_per_atom": 27, "magnetic_order": "none"}, "notes_on_the_results": {"notes": ["The valence band comes within 0.02 eV of its top at the zone-boundary point k = (0, 0, 1) too.", "Holes, whose edge lies at Γ: 0.90 mₑ in the ab plane and over 700 along c, with a harmonic mean of 1.35. Their band comes within 0.02 eV of that edge at the zone-boundary point k = (0, 0, 1), where the gap counts as direct. Their density-of-states mass, with all bands and valleys, is 3.57 mₑ. Two bands meet at the edge."]}, "run_times": {"this_property": ["r²SCAN single point with band energies, 2 runs (14 atoms, 49 k-points): 11 s (bands at 1 k-point) and 14 s (bands at 35 k-points) on 4 vCPUs (AMD EPYC).", "r²SCAN single point with band energies, 5 runs (14 atoms, 49 k-points): from 8 s (bands at 85 k-points) to 35 s (bands at 320 k-points) on 16 vCPUs (AMD EPYC), summing to 85 s.", "BoltzTraP2, band interpolation and Boltzmann transport (14 atoms, 5 bands, 382 irreducible k-points): 13 s on 4 vCPUs (Intel Xeon).", "Together these used 25 vCPU-minutes."]}}